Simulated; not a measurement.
{"stack_from_the_bottom_up": "Mo(110) | PdAl(001)", "subject": "The electrical resistance and the adhesion of a clean, sharp join of two conductors, as at the floor of a via in a chip's wiring.", "series": ["Sharp joins with Mo(110) (what changes is the other conductor, and with it the match of the lattices)", "Sharp joins with PdAl(001) (what changes is the other conductor, and with it the match of the lattices)"], "method": {"structure": "Plane-wave PAW r²SCAN in our DFT code, at 0 K, with a smooth cutoff centred on 450 eV and no spin–orbit coupling. The slab has 196 atoms and 141 Å², with vacuum beyond it and a dipole correction. Its crystals share one plane lattice, at which each bulk was relaxed along the normal. Each lead's outer planes keep that bulk's spacing, and the upper ones move as one block. The rest was relaxed with 6 k-points in the plane and 0.2 eV of Gaussian smearing, without spin.", "search": "The learned potentials PET-MAD-XS and PET-MAD proposed forms, in 360 relaxations and short anneals. Those varied each crystal's translation and twin, and the number of each lead's atoms at its face (by whole formula units), which come from or go to its bulk. 2 of 2 independent searches ended within 0.01 J/m² of PET-MAD's lowest. r²SCAN relaxed 6 forms, and the lowest that kept both leads' crystals whole is given. The faces, their terminations and orientation, and the repeat were chosen, and not searched. The interfaces were kept sharp, so mixing and reaction weren't tried.", "resistance": "Landauer transmission at zero bias between two semi-infinite perfect crystals, from plane-wave PAW DFT in our DFT code, in r²SCAN, PBEsol and LAK (the meta-GGA of Lebeda, Aschebrock and Kümmel), all on one structure. The junction's potential comes from a slab of 440 atoms, with about 15 Å or more of each crystal, k-points that span 38 Å or more, a Gaussian smearing of 0.1 eV and no search for lower electronic states. Each crystal's potential comes from a bulk run of its own. The plane waves fade out smoothly around 450 eV in r²SCAN, 360 eV in PBEsol and 570 eV in LAK. The conductance per area, G, is averaged over the electrons' energies at 300 K, with the atoms at rest, and is summed over 42 inequivalent k-points in r²SCAN, on a fixed mesh of 10×8. With G₁ and G₂ the perfect crystals' ballistic conductances, the specific resistance is 1/G − (1/G₁ + 1/G₂)/2, a formula that takes the arriving electrons' directions to be randomised. 1 fΩ m² is 10⁻¹⁵ Ω m².", "adhesion": "The work of adhesion parts two materials. A bare lead is left with a perfect, pure face, for which any atoms come from or go to its bulk. Each half keeps the stack's plane lattice, and was shaken and relaxed by r²SCAN, with no search for reconstructions. The energies are single points with 12 k-points and 0.15 eV of smearing, extrapolated to none, each with a search for lower electronic states, which tries other magnetic orders in r²SCAN only. PBEsol and RPBE use r²SCAN's structures, scaled evenly to their own mean volume of the two leads."}, "checks_and_errors": {"resistance": "This method missed its lab check. On sharp joins of 27 pairs of elemental metals, the main method differed from the resistances measured in cold, mostly sputtered multilayers by a factor of 1.8 on average, with 16 too high, and several off by over threefold. A magnet counted by a quarter of the sum of its two spins' resistances. Without the 4 pairs that mix most in those samples the mean factor was 1.6. Where two pairs' measurements differ by over 75%, it ordered them rightly 83% of the time. Through a layer of h-BN it was many orders of magnitude under the one measurement, whose transferred sheet may not have been in clean contact. We found no usable measurement for a conducting liner, a residue or a compound's join. As a second code, SIESTA with TBtrans repeated 88 of our smaller junctions in PBEsol, on the same structures and by the same formula. Of those, 53 had a liner or residue, and 81 were drawn at random. It gave no result on 2 more. It hadn't finished 2 more. Our DFT code's whole resistance differed from SIESTA's by a median 1.9%, and by at most 17%.", "adhesion": "Works of adhesion missed our lab check, on 12 similar pairs, nearly all with Cu. Clean cells at 0 K differed from the measurements, most of which were made hot, by 99% of their size on average (10 too high).", "our_tests_of_these_stacks": "In 12 stacks, longer leads with refined k-points moved the resistance by under 4%, but by 9% through graphene. In eight, denser k-points moved the work by under 1%. Relaxing 4 Å more of each lead moved the work by up to 3%, and the resistance by up to 4% in six joins and by 5, 9 and 21% through three crystalline films. In 12 joins drawn at random, a search of twice the effort from another seed found a form over 0.01 J/m² lower once, by 0.02 J/m². Another orientation can change both values far more. ", "limits": "A real join is often rough, mixed or contaminated. A small repeat has no widely spaced misfit dislocations, and fixes the crystals' orientation and strain."}, "layers_in_r²SCAN": {"lower Mo": {"crystal": "bcc", "surface_cells": 20, "principal_strains_in_the_plane_percent": [0.9, -0.3], "strain_along_the_normal_percent": -0.2}, "upper PdAl": {"crystal": "B20", "surface_cells": 6, "principal_strains_in_the_plane_percent": [0.3, -0.9], "strain_along_the_normal_percent": 0.2, "least_angle_between_its_closest_rows_and_those_of_the_crystal_below_deg": 5}, "atoms_added_to_the_lower_and_the_upper_lead's_perfect_face": [0, 0]}, "resistance": {"by_method": {"r²SCAN": {"specific_resistance_fOhm_m2": 3.25, "conductance_per_fOhm_m2": 0.2011, "perfect_crystal's_ballistic_conductance_per_fOhm_m2": {"lower Mo": 1.13, "upper PdAl": 0.391}, "percent_of_channels_reflected": {"lower Mo": 82.3, "upper PdAl": 48.6}, "percent_that_must_reflect_for_want_of_a_channel_at_the_same_wavevector_of_this_cell": {"lower Mo": 66.0, "upper PdAl": 0.0}, "change_in_the_resistance_on_every_other_k_point_percent": 2.9}, "PBEsol": {"specific_resistance_fOhm_m2": 3.22, "conductance_per_fOhm_m2": 0.2025, "perfect_crystal's_ballistic_conductance_per_fOhm_m2": {"lower Mo": 1.19, "upper PdAl": 0.385}, "percent_of_channels_reflected": {"lower Mo": 82.9, "upper PdAl": 47.4}, "percent_that_must_reflect_for_want_of_a_channel_at_the_same_wavevector_of_this_cell": {"lower Mo": 68.0, "upper PdAl": 1.0}, "change_in_the_resistance_on_every_other_k_point_percent": 3.8}, "LAK": {"specific_resistance_fOhm_m2": 3.3, "conductance_per_fOhm_m2": 0.1994, "perfect_crystal's_ballistic_conductance_per_fOhm_m2": {"lower Mo": 1.09, "upper PdAl": 0.396}, "percent_of_channels_reflected": {"lower Mo": 81.7, "upper PdAl": 49.7}, "percent_that_must_reflect_for_want_of_a_channel_at_the_same_wavevector_of_this_cell": {"lower Mo": 64.0, "upper PdAl": 0.0}, "change_in_the_resistance_on_every_other_k_point_percent": 1.3}}, "range_across_methods_as_percent_of_their_mean": 2.4, "what_it_adds_to_a_via_of_10_by_10_nm_in_r²SCAN_ohm": 32.5, "specific_resistance_if_the_join_scattered_every_electron_at_random_from_r²SCAN's_leads_fOhm_m2": 1.72}, "adhesion": {"lower Mo | upper PdAl": {"work_of_adhesion_J_m2": {"r²SCAN": 2.9, "PBEsol": 3.13, "RPBE": 2.37}, "work_functions_of_the_parted_faces_in_r²SCAN_eV": {"lower half": 4.5, "upper half": 4.37}}}, "other_low_forms": [{"r²SCAN_energy_over_the_given_form_J_m2": 0.037, "atoms_added_to_the_lower_and_the_upper_lead's_perfect_face": [0, -2], "r²SCAN_specific_resistance_fOhm_m2": 3.25, "doubts": ["Some of these results are doubtful; see the notes after them."], "notes_on_the_results": {"doubts": ["In r²SCAN: a crystal's potential in the slab strays from its bulk's by over 0.15 eV somewhere, so the slab may be too short."]}}], "with_copper_for_comparison": {"Cu(111) | Mo(110)": {"specific_resistance_fOhm_m2": {"r²SCAN": 1.46, "PBEsol": 1.39, "LAK": 1.53}, "work_of_adhesion_J_m2": {"r²SCAN": 3.58, "PBEsol": 3.82, "RPBE": 2.85}}, "Cu(111) | PdAl(001)": {"specific_resistance_fOhm_m2": {"r²SCAN": 2.47, "PBEsol": 2.56, "LAK": 2.4}, "work_of_adhesion_J_m2": {"r²SCAN": 2.3, "PBEsol": 2.47, "RPBE": 1.68}}}, "bonds_and_charges_in_r²SCAN": {"lower Mo | upper PdAl": {"spacing_of_the_two_first_layers_A": 2.22, "their_ranges_of_heights_A": [0.33, 0.19], "pairs_of_the_two_materials": {"Mo-Al": {"shortest_A": 2.54, "within_3.19_A": {"per_nm2": 17.7, "mean_A": 2.87}}, "Mo-Pd": {"shortest_A": 2.57, "within_3.41_A": {"per_nm2": 20.5, "mean_A": 2.97}}}, "atoms_at_the_interface": {"lower Mo": {"Mo": {"atoms": 20}}, "upper PdAl": {"Pd": {"atoms": 6}, "Al": {"atoms": 6}}}}, "the leads' deeper relaxed planes": {"lower Mo": {"Mo": {"atoms": 40}}, "upper PdAl": {"Pd": {"atoms": 18}, "Al": {"atoms": 18}}}}, "structure": {"about": "The relaxed slab. Its first 40 atoms and its next 36 are perfect crystal, which the lower and the upper lead continue.", "cell_A": [[10.8971, 0.0, 0.0], [-4.4498, 12.9592, 0.0], [0.0, 0.0, 33.0]], "atoms_A": [["Mo", 3.669, 5.184, 8.724], ["Mo", 2.779, 7.776, 8.724], ["Mo", 1.889, 10.367, 8.724], ["Mo", 5.449, 0.0, 8.724], ["Mo", 4.559, 2.592, 8.724], ["Mo", 6.393, 5.184, 8.724], ["Mo", 5.503, 7.776, 8.724], ["Mo", 4.613, 10.367, 8.724], ["Mo", 8.173, 0.0, 8.724], ["Mo", 7.283, 2.592, 8.724], ["Mo", -1.78, 5.184, 8.724], ["Mo", -2.67, 7.776, 8.724], ["Mo", -3.56, 10.367, 8.724], ["Mo", 0.0, 0.0, 8.724], ["Mo", -0.89, 2.592, 8.724], ["Mo", 0.944, 5.184, 8.724], ["Mo", 0.054, 7.776, 8.724], ["Mo", -0.836, 10.367, 8.724], ["Mo", 2.724, 0.0, 8.724], ["Mo", 1.834, 2.592, 8.724], ["Mo", 4.586, 6.48, 6.5], ["Mo", 3.696, 9.071, 6.5], ["Mo", 2.806, 11.663, 6.5], ["Mo", 6.366, 1.296, 6.5], ["Mo", 5.476, 3.888, 6.5], ["Mo", 7.31, 6.48, 6.5], ["Mo", 6.42, 9.071, 6.5], ["Mo", 5.53, 11.663, 6.5], ["Mo", 9.09, 1.296, 6.5], ["Mo", 8.2, 3.888, 6.5], ["Mo", -0.863, 6.48, 6.5], ["Mo", -1.753, 9.071, 6.5], ["Mo", -2.643, 11.663, 6.5], ["Mo", 0.917, 1.296, 6.5], ["Mo", 0.027, 3.888, 6.5], ["Mo", 1.862, 6.48, 6.5], ["Mo", 0.972, 9.071, 6.5], ["Mo", 0.082, 11.663, 6.5], ["Mo", 3.641, 1.296, 6.5], ["Mo", 2.751, 3.888, 6.5], ["Al", 5.945, 3.536, 23.23], ["Al", 1.571, 5.696, 23.23], ["Al", 8.094, 7.856, 23.23], ["Al", 3.72, 10.015, 23.23], ["Al", -0.654, 12.175, 23.23], ["Al", 10.319, 1.376, 23.23], ["Pd", 4.212, 5.445, 23.266], ["Pd", -0.162, 7.605, 23.266], ["Pd", 6.361, 9.764, 23.266], ["Pd", 1.987, 11.924, 23.266], ["Pd", 2.063, 1.125, 23.266], ["Pd", 8.586, 3.285, 23.266], ["Pd", 2.243, 3.726, 24.704], ["Pd", 8.766, 5.885, 24.704], ["Pd", 4.392, 8.045, 24.704], ["Pd", 0.018, 10.205, 24.704], ["Pd", 6.542, 12.365, 24.704], ["Pd", 6.617, 1.566, 24.704], ["Al", 4.044, 1.783, 24.739], ["Al", -0.33, 3.943, 24.739], ["Al", 6.193, 6.102, 24.739], ["Al", 1.82, 8.262, 24.739], ["Al", -2.554, 10.422, 24.739], ["Al", 3.969, 12.582, 24.739], ["Al", 3.336, 5.836, 25.669], ["Al", -1.038, 7.996, 25.669], ["Al", 5.485, 10.156, 25.669], ["Al", 1.111, 12.316, 25.669], ["Al", 1.186, 1.516, 25.669], ["Al", 7.71, 3.676, 25.669], ["Pd", 5.068, 3.927, 25.705], ["Pd", 0.694, 6.087, 25.705], ["Pd", 7.217, 8.247, 25.705], ["Pd", 2.843, 10.407, 25.705], ["Pd", -1.531, 12.567, 25.705], ["Pd", 9.442, 1.767, 25.705], ["Mo", 0.93, 1.273, 15.504], ["Mo", -0.098, 3.961, 15.249], ["Mo", -0.861, 6.552, 15.275], ["Mo", -1.712, 9.022, 15.245], ["Mo", -2.538, 11.649, 15.254], ["Mo", 3.54, 1.281, 15.396], ["Mo", 2.66, 3.967, 15.287], ["Mo", 1.823, 6.445, 15.343], ["Mo", 0.941, 8.959, 15.282], ["Mo", 0.169, 11.681, 15.526], ["Mo", 6.364, 1.296, 15.231], ["Mo", 5.408, 3.858, 15.564], ["Mo", 4.528, 6.403, 15.367], ["Mo", 3.796, 9.149, 15.388], ["Mo", 2.856, 11.623, 15.549], ["Mo", 9.139, 1.335, 15.472], ["Mo", 8.14, 3.863, 15.447], ["Mo", 7.325, 6.557, 15.278], ["Mo", 6.483, 9.082, 15.426], ["Mo", 5.626, 11.619, 15.27], ["Mo", 1.809, 2.592, 13.187], ["Mo", 0.909, 5.185, 13.121], ["Mo", 0.066, 7.772, 13.108], ["Mo", -0.8, 10.358, 13.131], ["Mo", 2.746, 0.008, 13.2], ["Mo", 4.528, 2.6, 13.193], ["Mo", 3.677, 5.188, 13.188], ["Mo", 2.794, 7.769, 13.183], ["Mo", 1.908, 10.384, 13.224], ["Mo", 1.003, 12.946, 13.217], ["Mo", 7.269, 2.608, 13.223], ["Mo", 6.378, 5.175, 13.203], ["Mo", 5.499, 7.786, 13.173], ["Mo", 4.632, 10.373, 13.197], ["Mo", 8.193, -0.011, 13.209], ["Mo", 9.99, 2.583, 13.199], ["Mo", 9.076, 5.187, 13.119], ["Mo", -2.676, 7.782, 13.124], ["Mo", -3.531, 10.359, 13.132], ["Mo", 0.007, 0.012, 13.193], ["Mo", 2.749, 3.885, 10.946], ["Mo", 1.874, 6.474, 10.944], ["Mo", 0.991, 9.074, 10.941], ["Mo", 0.094, 11.668, 10.96], ["Mo", 3.644, 1.299, 10.961], ["Mo", 5.475, 3.883, 10.968], ["Mo", 4.585, 6.476, 10.958], ["Mo", 3.696, 9.079, 10.958], ["Mo", 2.812, 11.668, 10.972], ["Mo", 6.363, 1.295, 10.965], ["Mo", 8.19, 3.881, 10.96], ["Mo", 7.296, 6.48, 10.934], ["Mo", 6.413, 9.075, 10.946], ["Mo", 5.529, 11.669, 10.956], ["Mo", 9.083, 1.295, 10.968], ["Mo", 0.022, 3.88, 10.94], ["Mo", -0.868, 6.482, 10.923], ["Mo", -1.749, 9.072, 10.93], ["Mo", -2.64, 11.671, 10.947], ["Mo", 0.919, 1.294, 10.963], ["Pd", 5.012, 1.234, 17.596], ["Pd", 0.744, 3.382, 17.608], ["Pd", 6.997, 5.457, 17.591], ["Pd", 2.701, 7.805, 17.475], ["Pd", -1.68, 10.128, 17.571], ["Pd", 4.752, 12.131, 17.664], ["Al", 3.327, 3.117, 17.635], ["Al", -1.256, 5.291, 17.497], ["Al", 5.383, 7.636, 17.522], ["Al", 1.012, 9.904, 17.635], ["Al", -3.579, 11.984, 17.578], ["Al", 7.559, 1.076, 17.626], ["Al", 5.999, 3.409, 18.377], ["Al", 1.594, 5.65, 18.227], ["Al", 8.168, 7.794, 17.834], ["Al", 3.739, 9.994, 18.269], ["Al", -0.65, 12.193, 18.33], ["Al", 10.377, 1.337, 18.244], ["Pd", 4.212, 5.41, 18.242], ["Pd", -0.145, 7.613, 18.064], ["Pd", 6.393, 9.772, 18.375], ["Pd", 1.996, 11.945, 18.495], ["Pd", 2.105, 1.073, 18.408], ["Pd", 8.663, 3.208, 18.377], ["Pd", 2.31, 3.739, 19.929], ["Pd", 8.789, 5.913, 19.8], ["Pd", 4.403, 8.036, 19.856], ["Pd", 0.005, 10.187, 19.921], ["Pd", 6.523, 12.357, 19.937], ["Pd", 6.643, 1.553, 19.986], ["Al", 4.041, 1.737, 19.981], ["Al", -0.303, 3.922, 19.903], ["Al", 6.158, 6.089, 19.897], ["Al", 1.766, 8.22, 19.852], ["Al", -2.604, 10.39, 19.941], ["Al", 3.925, 12.557, 20.033], ["Al", 3.357, 5.855, 20.757], ["Al", -1.038, 7.987, 20.709], ["Al", 5.489, 10.134, 20.799], ["Al", 1.098, 12.299, 20.856], ["Al", 1.198, 1.527, 20.792], ["Al", 7.752, 3.703, 20.778], ["Pd", 5.092, 3.926, 20.827], ["Pd", 0.702, 6.082, 20.788], ["Pd", 7.232, 8.203, 20.801], ["Pd", 2.842, 10.347, 20.827], ["Pd", -1.536, 12.535, 20.845], ["Pd", 9.47, 1.758, 20.829], ["Pd", 4.885, 1.316, 22.337], ["Pd", 0.514, 3.482, 22.303], ["Pd", 7.04, 5.633, 22.288], ["Pd", 2.654, 7.784, 22.281], ["Pd", -1.714, 9.935, 22.297], ["Pd", 4.815, 12.1, 22.334], ["Al", 3.11, 3.277, 22.35], ["Al", -1.275, 5.443, 22.304], ["Al", 5.253, 7.59, 22.321], ["Al", 0.877, 9.73, 22.341], ["Al", -3.494, 11.901, 22.354], ["Al", 7.498, 1.115, 22.374]]}, "run_times": ["r²SCAN relaxation of a bulk crystal, in our DFT code (1 atoms): 4 s on 8 vCPUs (AMD EPYC).", "r²SCAN relaxation of a bulk crystal, in our DFT code (8 atoms): 9 s on 16 vCPUs (Intel Xeon).", "r²SCAN relaxation of the bulk crystals on their common plane lattice, in our DFT code (8 atoms): 107 s on 16 vCPUs (Intel Xeon).", "search for the stack's forms with the learned potentials PET-MAD-XS and PET-MAD, 2 runs (196 atoms): 894 to 1,171 s each on 16 vCPUs (AMD EPYC, Intel Xeon).", "r²SCAN relaxation of the stack, in our DFT code, 6 runs (192 to 196 atoms): 461 to 1,382 s each on 32 vCPUs (AMD EPYC, AMD EPYC 9755, Intel Xeon).", "r²SCAN single point of a strained bulk crystal, in our DFT code, 2 runs (1 to 8 atoms): 58 to 95 s each on 16 vCPUs (AMD EPYC, Intel Xeon).", "r²SCAN single point, in our DFT code, 3 runs (100 to 196 atoms): 60 to 80 s each on one H100.", "r²SCAN relaxation of one of the parted halves, in our DFT code, 2 runs (96 to 100 atoms): 154 to 571 s each on 16 vCPUs (AMD EPYC, Intel Xeon).", "r²SCAN single point, in our DFT code, in which at least one calculation stopped for want of memory: 2,588 s on 16 vCPUs (Intel Xeon).", "PBEsol relaxation of a bulk crystal, in our DFT code (1 atoms): 6 s on 8 vCPUs (AMD EPYC).", "PBEsol relaxation of a bulk crystal, in our DFT code (8 atoms): 25 s on 16 vCPUs (Intel Xeon).", "PBEsol single point, in our DFT code, in which at least one calculation stopped for want of memory: 993 s on 16 vCPUs (AMD EPYC).", "PBEsol single point, in our DFT code, 2 runs (100 to 196 atoms): 26 to 40 s each on one H100.", "RPBE relaxation of a bulk crystal, in our DFT code (1 atoms): 6 s on 8 vCPUs (AMD EPYC).", "RPBE relaxation of a bulk crystal, in our DFT code (8 atoms): 44 s on 16 vCPUs (Intel Xeon).", "RPBE single point, in our DFT code, 2 runs (96 to 100 atoms): 347 to 729 s each on 16 vCPUs (AMD EPYC).", "r²SCAN single point, in our DFT code (96 atoms): 614 s on 16 vCPUs (AMD EPYC).", "PBEsol single point, in our DFT code (96 atoms): 720 s on 16 vCPUs (Intel Xeon).", "RPBE single point, in our DFT code (196 atoms): 43 s on one H100.", "r²SCAN transmission in our DFT code, 2 runs (438 to 440 atoms): 366 to 388 s each on one H100.", "PBEsol transmission in our DFT code (440 atoms): 288 s on one H100.", "LAK transmission in our DFT code (440 atoms): 865 s on one H100."]}